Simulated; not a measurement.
{"formula": "Ba5Si8O21", "space_group": "C2/c", "property": "surface energy and band edges", "of": {"face": "(0 0 1)", "terminations": ["Ba, with O at 0.09 Å and Ba at 0.76 Å beneath it as cut", "O, with Ba at 0.68 Å beneath it as cut"]}, "method": {"name": "r²SCAN on a slab", "program": "dft"}, "notes": ["Those differ slightly, which adds to the error of any difference between the runs, and can by itself fail a check.", "The slab's two sides differ, so its energy and stress are their means, and any pair of numbers is in the order of the terminations.", "The slab is bare and stoichiometric. A learned potential (PET-OMat) chose its cut.", "The remaining notes are on the crystal's structure and ground state.", "The gap in r²SCAN is typically 20 to 30% too narrow, by our tests."], "caution": "Some of these results are doubtful; see the notes after them.", "values": {"mean_surface_energy_J_per_m2": null, "ionisation_energy_eV": null, "electron_affinity_eV": null}, "structure": {"cell": {"a": 32.902, "b": 4.706, "c": 13.919, "beta": 98.02}, "sites": [["Ba", "4a", 0, 0, 0], ["Ba", "8f", 0.1119, 0.4835, 0.4445], ["Ba", "8f", 0.2181, 0.02, 0.8836], ["Si", "8f", 0.0494, 0.0774, 0.777], ["Si", "8f", 0.0714, 0.4271, 0.1608], ["Si", "8f", 0.1651, 0.4393, 0.209], ["Si", "8f", 0.193, 0.0592, 0.6012], ["O", "4e", 0, 0.9452, 0.25], ["O", "8f", 0.0435, 0.5032, 0.0624], ["O", "8f", 0.0627, 0.4083, 0.7598], ["O", "8f", 0.0649, 0.0086, 0.3859], ["O", "8f", 0.0676, 0.0921, 0.1896], ["O", "8f", 0.1194, 0.4802, 0.1466], ["O", "8f", 0.1599, -0.0234, 0.0062], ["O", "8f", 0.1677, 0.5139, 0.3204], ["O", "8f", 0.18, 0.1109, 0.1971], ["O", "8f", 0.1957, 0.3882, 0.6458], ["O", "8f", 0.2388, -0.0089, 0.581]], "relaxed_in": "r²SCAN", "starting_structure": "a measured one from the Crystallography Open Database", "slab": {"atoms": 136, "thickness_A": 27.6, "surface_cell": {"a": 4.71, "b": 16.62, "gamma": 81.9}}}, "ground_state": {"method": "r²SCAN", "program": "dft", "energy_above_hull_meV_per_atom": 4, "magnetic_order": "none"}, "notes_on_the_results": {"notes": ["As cut, the slab has an electric field inside, from a polar cut or from charge that passes between its sides, and it wasn't relaxed. Another termination of this face needn't have one. Such a field tilts a slab's levels, and makes its energy depend on its thickness. So its figures are unreliable, and none is given as a value.", "The cut breaks 20.7 Ba–O (2.74 to 3.24 Å) bonds per nm², besides 1.3 Ba–O (3.49 Å) contacts, for the two new faces together."], "on_the_method": {"known_error": "None applies, since it gives no value."}}, "run_times": {"this_property": ["The learned potential PET-OMat, first guess at the structure, which DFT may not use (68 atoms): 16 s on 4 vCPUs (Intel Xeon).", "The learned potential PET-OMat, screening and relaxations of candidate slabs, 5 runs: from 12 s (at most 128 atoms) to 12 min (at most 200 atoms, 6 faces) on 16 vCPUs, summing to 30 min.", "r²SCAN relaxation in a fixed cell, 3 runs (cell with vacuum): from 36 s (68 atoms, 8 k-points, 7 steps) to 12 min (136 atoms, 4 k-points, 32 steps) on 16 vCPUs (AMD EPYC), summing to 14 min.", "r²SCAN single point, 10 runs: from 10 s (68 atoms, 3 k-points, cell with vacuum) to 10 min (136 atoms, 48 k-points, cell with vacuum) on 16 vCPUs, summing to 22 min.", "r²SCAN single point with band energies, 2 runs (10 k-points): 15 s (68 atoms, bands at 1 k-point) and 2.5 min (136 atoms, bands at 18 k-points, cell with vacuum) on 16 vCPUs (AMD EPYC).", "HSE06 single point (68 atoms, 10 k-points): 42 s on 32 vCPUs (AMD EPYC).", "HSE06 single point (68 atoms, 3 k-points, cell with vacuum): 15 min on 16 vCPUs (Intel Xeon).", "Together these used 23 vCPU-hours.", "These runs were for 3 cuts of its faces together."]}}